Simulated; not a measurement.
{"formula": "Ba2In2Ga", "space_group": "C2/m", "property": "Bader charges", "method": {"name": "r²SCAN, with Bader's analysis of the density", "program": "our DFT code", "known_error": "In our tests on over 100 crystals, our DFT code's and VASP's mean charges of an element differed by 0.01 e in the median, and by about 0.3 e at most, in perchlorates, where our DFT code's match a calculation with all the electrons."}, "notes": ["Sites are numbered by element in the order of the structure's list, and are given only where an element's atoms differ by 0.05 e or more.", "A Bader charge is not an oxidation state: in a salt it's usually smaller, and in an alloy it also counts how the atoms share the space.", "Our own script averages the atoms' charges, and gives any maximum of the density on a bond between two like atoms of a non-metal or metalloid to those atoms.", "Electrons between the atoms, as in an electride, count as an atom's unless the density has a maximum there."], "values": {"mean_charges_e": {"Ba": 1.2, "In": -0.82, "Ga": -0.78}, "charges_of_unlike_sites_e": {"Ba1": 1.16, "Ba2": 1.25, "In1": -0.63, "In2": -1.0}, "mean_basin_volumes_Å3": {"Ba": 32.6, "In": 41.2, "Ga": 32.0}}, "structure": {"cell": {"a": 13.213, "b": 4.654, "c": 12.733, "beta": 113.44}, "sites": [["Ba", "4i", 0.1065, 0, 0.3964], ["Ba", "4i", 0.2917, 0, 0.8608], ["In", "4i", 0.0351, 0, 0.9072], ["In", "4i", 0.387, 0, 0.3794], ["Ga", "4i", 0.4431, 0, 0.1901]], "relaxed_in": "r²SCAN", "starting_structure": "a calculated one from the Alexandria database"}, "ground_state": {"method": "r²SCAN", "program": "our DFT code", "energy_above_hull_meV_per_atom": 50, "magnetic_order": "none"}, "run_times": {"this_property": ["Our DFT code, r²SCAN single point with Bader charges (10 atoms, 288 k-points): 19 s on 16 vCPUs (AMD EPYC)."]}}